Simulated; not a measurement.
{"formula": "AgTi2Se4", "space_group": "P2/m", "property": "magnetic moments under pressure", "method": {"name": "r²SCAN, from cells of slightly less and more volume with the shape and atoms relaxed, at 0 K", "program": "dft", "known_error": "In our tests of r²SCAN on three strongly magnetic metals, the net moment's fall with pressure was within 12% of the measured one in two of them, but three times too small in YFe₂, and in 29 crystals whose d ln m/d ln V was 1 or more, another meta-GGA found no magnetic order in half, and typically differed by a factor of two in the rest."}, "notes": ["The remaining notes are on the crystal's structure and ground state.", "Without a U, r²SCAN can turn an insulating sulfide or selenide with moments into a metal, as r²SCAN did GaV₄S₈ in our tests, though most such metals had no gap in HSE06 either."], "caution": "The crystal's structure or ground state is in some doubt; see the notes after the results.", "structure": {"cell": {"a": 6.283, "b": 3.646, "c": 6.702, "beta": 91.49}, "sites": [["Ag", "1a", 0, 0, 0], ["Ti", "1c", 0, 0, 0.5], ["Ti", "1h", 0.5, 0.5, 0.5], ["Se", "2m", 0.3323, 0, 0.276], ["Se", "2n", 0.1764, 0.5, 0.7266]], "relaxed_in": "r²SCAN", "starting_structure": "a calculated one from the Alexandria database"}, "values": {"log_moment_slope_with_log_volume": 0.9, "hydrostatic_bulk_modulus_GPa": 52.4}, "ground_state": {"method": "r²SCAN", "program": "dft", "energy_above_hull_meV_per_atom": 44, "magnetic_order": "antiferromagnetic", "kind_of_order_is_decided_in_this_method": false}, "notes_on_the_results": {"notes": ["With 2% less and more volume (steps of 0.02 in ln V), and the shape and atoms relaxed, in the same magnetic order, the pressure changes by +1.10 and −0.99 GPa, which is a bulk modulus of 52.4 GPa. Each 1% of volume changes a by 0.24%, b by 0.22% and c by 0.55%, and the angles too.", "The integral of the spin density's size, which is 0.19 μB per atom, changes by −1.93% when squeezed and by +1.69% when stretched, so d ln m/d ln V is 0.90.", "The remaining notes are on the crystal's structure and ground state.", "The magnetic order is undecided, since the lowest states are too close to rank with confidence. DFT often gives a metal weak moments that the real one lacks, so this one's may not be real."]}, "run_times": {"this_property": ["r²SCAN relaxation in a fixed cell, 7 runs (28 atoms, 150 k-points, spin-polarised): from 2.2 min (3 steps) to 8.1 min (4 steps) on 16 vCPUs, summing to 35 min."]}}